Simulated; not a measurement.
{"formula": "Ho5Ni2Sb", "space_group": "I4/mcm", "property": "plasma frequency and Fermi velocity", "method": {"name": "r²SCAN", "program": "Our DFT code and BoltzTraP2 26.3.1", "known_error": "In our tests on 28 metals, its plasma frequencies missed the measured ones by 13% in the median and were mostly too high, most of all in the magnets Fe and FeSn, at 1.7 and 2.6 times the measured."}, "notes": ["BoltzTraP2 interpolated the bands from 15025 irreducible k-points. The sums over the Fermi surface are at 300 K, without spin–orbit coupling. The plasma frequency is Drude's, unscreened. All electrons are taken to have one mean free path λ, which isn't calculated. Correlations that make electrons heavier are left out.", "The remaining notes are on the crystal's structure and ground state.", "Ho is calculated as trivalent, with its 4f electrons held in the core, so their moment and levels are left out. Its PAW file is pslibrary's, regenerated with an added f projector that was set by agreement with VASP.", "The ground state's values with spin–orbit coupling are our DFT code's without it, plus the changes that VASP finds in r²SCAN, since our DFT code can't add it with our PAW files that hold 4f electrons in the core."], "values": {"plasma_frequency_eV": 2.12, "rms_fermi_velocity_1e5_m_per_s": 2.29, "resistivity_times_mean_free_path_1e-16_ohm_m2": 27.4, "lowest_plasma_frequency_eV": 2.06, "highest_plasma_frequency_eV": 2.23, "resistivity_times_mean_free_path_along_best_axis_1e-16_ohm_m2": 26.4, "resistivity_times_mean_free_path_along_worst_axis_1e-16_ohm_m2": 27.9}, "structure": {"cell": {"a": 7.58, "c": 13.132}, "sites": [["Ho", "4c", 0, 0, 0], ["Ho", "16l", 0.1564, 0.6564, 0.136], ["Ni", "8h", 0.3691, 0.8691, 0], ["Sb", "4a", 0, 0, 0.25]], "relaxed_in": "r²SCAN", "starting_structure": "a measured one from the Crystallography Open Database"}, "ground_state": {"method": "r²SCAN", "program": "our DFT code", "energy_above_hull_meV_per_atom": 9, "magnetic_order_without_4f_moments": "none"}, "notes_on_the_results": {"notes": ["The plasma frequency is 2.06 eV in the ab plane and 2.23 along c, with a root mean square of 2.12. On their own k-mesh, these sums have 0.77 states per eV and atom at the Fermi level.", "The resistivity times λ is 27.9 × 10⁻¹⁶ Ω m² in the ab plane and 26.4 along c, with a harmonic mean of 27.4."]}, "run_times": {"this_property": ["Our DFT code, r²SCAN single point with band energies, 39 runs (16 atoms, 147 k-points): from 16 s (bands at 27 k-points) to 4.2 min (bands at 868 k-points) on 16 vCPUs (AMD EPYC), summing to 52 min.", "BoltzTraP2, band interpolation and Boltzmann transport, 6 runs (16 atoms, 9 bands): from 3 s (27 irreducible k-points) to 53 s (2,555 irreducible k-points) on 4 vCPUs (Intel Xeon), summing to 74 s.", "BoltzTraP2, band interpolation and Boltzmann transport, 2 runs (16 atoms, 9 bands): 4.8 min (6,942 irreducible k-points) and 17 min (15,025 irreducible k-points) on 32 vCPUs (AMD EPYC).", "Together these used 26 vCPU-hours."]}}